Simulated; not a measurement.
{"formula": "Cu2CdSnSeS3", "space_group": "Cm", "property": "surface energy and band edges", "of": {"face": "(2 0 -1)", "terminations": ["Cu2SeS, with CdSnS2 at 2.00 Å beneath it as cut", "CdSnS2, with Cu2SeS at 2.00 Å beneath it as cut"]}, "method": {"name": "r²SCAN on a slab, with HSE06 for the band edges that are marked so", "program": "dft", "known_error": "In our tests on ten faces, ionisation energies were on average 0.4 eV off in HSE06 and 0.8 in r²SCAN, and up to 1.1 and 1.7 too low (MgO), and seven faces' affinities 0.3 and 0.4 eV off on average, and up to 0.9 and 1.2; the surface energy is untested."}, "notes": ["The band edges given are the crystal's own.", "The surface stress is rough: in our test on one face of a metal, it went from 0.8 to 1.9 N/m with the mesh and the thickness.", "The cut breaks 4.5 Cu–S (2.31 Å), 2.3 Cd–Se (2.64 Å) and 2.3 Sn–S (2.45 Å) bonds per nm², for the two new faces together.", "The slab's two sides differ, so its energy and stress are their means, and any pair of numbers is in the order of the terminations.", "The slab is bare and stoichiometric. A learned potential (PET-OMat) chose its cut and starting positions, from which r²SCAN relaxed it, with its middle held. A reconstruction may have been missed.", "The values leave out spin–orbit coupling.", "The remaining notes are on the crystal's structure and ground state.", "r²SCAN puts Cu's and Ag's filled d levels too high, so such a compound's gap is typically 0.6 to 1.1 eV too narrow, and can close."], "caution": "Some of these results are doubtful; see the notes after them.", "structure": {"cell": {"a": 7.983, "b": 7.986, "c": 6.79, "beta": 125.66}, "sites": [["Cu", "4b", 0, 0.2354, 0], ["Cd", "2a", 0.4931, 0, 0.4782], ["Sn", "2a", 0.9869, 0, 0.4844], ["Se", "2a", 0.3792, 0, 0.773], ["S", "2a", 0.8859, 0, 0.7622], ["S", "4b", 0.3524, 0.2596, 0.2079]], "relaxed_in": "r²SCAN", "starting_structure": "a calculated one from the Open Quantum Materials Database", "slab": {"atoms": 40, "thickness_A": 20.0, "surface_cell": {"a": 6.81, "b": 6.81, "gamma": 108.2}}}, "values": {"mean_surface_energy_J_per_m2": 0.51, "ionisation_energy_eV": [5.65, 5.15], "electron_affinity_eV": [5.42, 4.92], "ionisation_energy_hse06_eV": [6.19, 5.44], "electron_affinity_hse06_eV": [5.21, 4.47], "work_function_eV": [5.63, 5.13], "mean_tensile_surface_stress_averaged_over_directions_N_per_m": 0.5, "outer_atoms_move_out_from_slab_middle_A": [{"S": 0.16, "Cu": -0.56, "Se": 0.1}, {"Cd": -0.35, "S": -0.02, "Sn": 0.35}]}, "ground_state": {"method": "r²SCAN", "program": "dft", "energy_above_hull_meV_per_atom": 17, "magnetic_order": "none"}, "notes_on_the_results": {"notes": ["The slab has no gap, because its faces have states of their own or charge passes between them. Moments or a larger reconstruction could open a gap and lower the energy.", "HSE06 was run on a mesh that is coarse for a slab with no gap, so its band edges are less sure.", "Another cut of this face gives 0.5 J/m², as the mean of its two sides."]}, "run_times": {"this_property": ["The learned potential PET-OMat, first guess at the structure, which DFT may not use (8 atoms): 10 s on 4 vCPUs (AMD EPYC).", "The learned potential PET-OMat, screening and relaxations of candidate slabs, 4 runs (at most 128 atoms): from 45 s (1 face) to 2.8 min (13 faces) on 16 vCPUs, summing to 5.6 min.", "r²SCAN single point, 26 runs: from 20 s (16 atoms, 108 k-points) to 5.6 min (80 atoms, 35 k-points, cell with vacuum) on 16 vCPUs (AMD EPYC), summing to 36 min.", "r²SCAN single point, 6 runs: from 20 s (8 atoms, 225 k-points) to 39 s (24 atoms, 9 k-points, cell with vacuum) on 4 vCPUs (AMD EPYC), summing to 3.2 min.", "r²SCAN single point, 3 runs (8 atoms): from 14 s (175 k-points) to 1.9 min (1,120 k-points) on 4 vCPUs, summing to 2.5 min.", "r²SCAN relaxation in a fixed cell, 14 runs (cell with vacuum): from 22 s (24 atoms, 16 k-points, 4 steps) to 6.9 min (80 atoms, 20 k-points, 6 steps) on 16 vCPUs (AMD EPYC), summing to 20 min.", "HSE06 single point with band energies, 2 runs (8 atoms, 80 k-points): 23 s (bands at 1 k-point) and 36 s (bands at 5 k-points) on 16 vCPUs (AMD EPYC).", "HSE06 single point (8 atoms, 80 k-points): 68 s on 16 vCPUs (AMD EPYC).", "r²SCAN single point with band energies, 2 runs (8 atoms, bands at 1 k-point): 13 s (80 k-points) and 16 s (5×5×5 k-mesh) on 4 vCPUs (AMD EPYC).", "r²SCAN single point with band energies (40 atoms, 25 k-points, bands at 20 k-points, cell with vacuum): 81 s on 16 vCPUs (AMD EPYC).", "HSE06 single point, 5 runs (cell with vacuum): from 67 s (24 atoms, 9 k-points) to 4.8 min (48 atoms, 6 k-points) on 16 vCPUs (AMD EPYC), summing to 9.4 min.", "Together these used 20 vCPU-hours.", "These runs were for 7 cuts of its faces together."]}}